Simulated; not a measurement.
{"formula": "Y2Rh5ZnGe2", "space_group": "P4/mbm", "property": "orbital make-up of the electronic states", "method": {"name": "r²SCAN, with Löwdin's projections of the states", "program": "our DFT code", "known_error": "In our tests on 61 crystals, our DFT code and VASP agreed within 0.05 eV on a centre and 1 point on a share nine times in ten, but another choice of orbitals often changes a share by 10 to 60% of itself, and typically moves a centre by 0.1 eV, or by 0.3 for an early metal's d and 0.7 for a metal's p."}, "notes": ["Our DFT code projects the states on free atoms' orbitals, made orthogonal by Löwdin's method, and our own script averages over energy, so counts and shares are approximate.", "A shell's centre is the mean energy of the middle 80% of its filled states, over all its element's atoms, and its marks are the means around their 10% and 90% points. Its count includes its share of the bonds, so a formally empty shell has one too.", "In our tests against measurement (in arXiv:1505.05245 and arXiv:2007.11150), r²SCAN put the d states of Zn and Cd 1.6 to 3.2 eV too high.", "Energies are from the Fermi level, and states are counted down to −12 eV, or −17 for Y 4d, Zn 3d, Ge 4s and Ge 4p. A shell may have gaps between its marks, so its centre is a mean and needn't be a level. Weight in a distant band can pull a mark far out, and the centre too.", "Densities of states are of both spins, and are converged to about 5%, except beside narrow peaks and in dips. Those at the Fermi level are averaged over about 0.1 eV, so beside a steep edge they take in its tail.", "The rest of the states lies in shells that aren't named, such as most elements' outer s, or in no orbital, as between the atoms. Most metals' empty p shells aren't projected on, so their neighbours' counts and shares take in part of that weight.", "The d shell of Y is wide enough to take in part of the neighbours' states, so its weight in the filled states and at the Fermi level can be too high."], "values": {"filled_shells": {"Y 4d": {"electrons_per_atom": 2.0, "centre_eV": -3.11, "lower_mark_eV": -7.0, "upper_mark_eV": -0.8}, "Rh 4d": {"electrons_per_atom": 8.4, "centre_eV": -2.69, "lower_mark_eV": -4.8, "upper_mark_eV": -1.2}, "Zn 3d": {"electrons_per_atom": 10.0, "centre_eV": -6.96, "lower_mark_eV": -7.1, "upper_mark_eV": -6.7}, "Ge 4s": {"electrons_per_atom": 1.3, "centre_eV": -10.1, "lower_mark_eV": -11.1, "upper_mark_eV": -5.9}, "Ge 4p": {"electrons_per_atom": 2.8, "centre_eV": -4.33, "lower_mark_eV": -6.1, "upper_mark_eV": -1.4}}, "states_at_the_fermi_level_per_eV_per_atom": 0.18, "mean_states_per_eV_per_atom_in_ranges_from_the_fermi_level": {"−1.5 to 0 eV": 0.63, "−0.3 to 0 eV": 0.23, "0 to 0.3 eV": 0.21, "0 to 1.5 eV": 0.61}, "shares_at_the_fermi_level_percent": {"Rh 4d": 48, "Y 4d": 16, "Ge 4p": 12, "Ge 4s": 3, "the rest": 20}, "states_at_the_fermi_level_per_eV_per_atom_of_its_element": {"Y 4d": 0.15, "Rh 4d": 0.18, "Zn 3d": 0.004, "Ge 4s": 0.024, "Ge 4p": 0.11}}, "structure": {"cell": {"a": 9.715, "c": 3.497}, "sites": [["Y", "4g", 0.1731, 0.6731, 0], ["Rh", "2c", 0, 0.5, 0.5], ["Rh", "8j", 0.0667, 0.2057, 0.5], ["Zn", "2a", 0, 0, 0], ["Ge", "4g", 0.3734, 0.8734, 0]], "relaxed_in": "r²SCAN", "starting_structure": "a calculated one from the Alexandria database"}, "ground_state": {"method": "r²SCAN", "program": "our DFT code", "energy_above_hull_meV_per_atom": 40, "magnetic_order": "none"}, "notes_on_the_results": {"notes": ["Within 1.5 eV of the Fermi level the density of states, per eV and atom and averaged over about 0.1 eV, is highest (1.26) at −1.25 eV. Within 1.5 eV of the Fermi level it is lowest (0.18) at +0.05 eV."]}, "run_times": {"this_property": ["Our DFT code, r²SCAN single point with density of states (20 atoms, 160 k-points, 931-point k-mesh for the density of states): 75 s on 16 vCPUs (Intel Xeon)."]}}